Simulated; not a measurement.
{"formula": "LiTl2InF6", "space_group": "Fm-3m", "property": "refractive index and optical absorption", "method": {"name": "r²SCAN by independent particles, moved to HSE06's gap, without excitons, local fields, phonons or spin–orbit coupling", "program": "dft", "known_error": "In our tests on 54 crystals with direct gaps over 1.2 eV, it missed the refractive index measured below the gap by 3% on average, while Abbe numbers were about a quarter too high, and absorption near the edge was often only half the measured."}, "notes": ["If p, d or f levels of Tl form a band edge, spin–orbit coupling mixes them, which can brighten a weak or forbidden transition, though not one that parity forbids.", "The onsets share the error of HSE06's gap. In our tests on ten halides of Tl or Pb, HSE06 without spin–orbit coupling missed the measured gap by 0.3 eV on average, either way.", "In our tests on five halides of Tl or Pb, HSE06's gap with the coupling was 0.4 to 1.0 eV narrower than the measured one.", "The remaining notes are on the crystal's structure and ground state.", "Without spin–orbit coupling, the gap in r²SCAN of a halide of Tl or Pb is typically about 10% too narrow.", "With spin–orbit coupling a gap in r²SCAN is usually too narrow, so it needn't be nearer the real one than the gap without."], "caution": "Some of these results are doubtful; see the notes after them.", "structure": {"cell": {"a": 8.392}, "sites": [["Li", "4a", 0, 0, 0], ["Tl", "8c", 0.25, 0.25, 0.25], ["In", "4b", 0.5, 0.5, 0.5], ["F", "24e", 0.251, 0, 0]], "relaxed_in": "r²SCAN", "starting_structure": "a calculated one from the Materials Project"}, "values": {"refractive_index_at_long_wavelengths": 1.78, "electronic_permittivity": 3.15, "refractive_index_at_589_nm": 1.81, "abbe_number": 33, "onset_of_direct_absorption_at_1_per_μm_eV": 5.18, "onset_above_band_gap_eV": 0.03, "onset_of_direct_absorption_at_10_per_μm_eV": 5.27, "direct_absorption_at_589_nm_per_μm": 0, "efficiency_of_an_ideal_solar_cell_0.5_μm_thick_by_direct_absorption_percent": 0.0}, "ground_state": {"method": "r²SCAN", "program": "dft", "energy_above_hull_meV_per_atom": 0, "magnetic_order": "none"}, "notes_on_the_results": {"notes": ["Every transition is moved up by 0.68 eV, which makes the least direct gap 5.14 eV, as in HSE06. That is also its band gap.", "The transition across r²SCAN's least direct gap, at X, is forbidden or nearly so: its Kane energy 2|p|²/m is under 0.01 eV. The first transition at that point whose mean Kane energy is 1 eV or more lies 0.05 eV higher.", "Up to 12 eV, the mean ε₂, smoothed by 0.1 eV, has peaks of 2.1 at 5.6 eV, 4.1 at 7.9 eV, 7.0 at 9.0 eV and 2.0 at 11.7 eV.", "Spin–orbit coupling, which is left out, narrows the least direct gap by 0.16 eV, and may move the onsets by as much."]}, "run_times": {"this_property": ["HSE06 single point (10 atoms, 4×4×4 k-mesh): 8 s on 16 vCPUs (AMD EPYC).", "r²SCAN single point with independent-particle optics (10 atoms, 5×5×5 k-mesh, 74 bands, k·p interpolation between the k-points): 19 s on 4 vCPUs (Intel Xeon).", "r²SCAN single point with independent-particle optics (10 atoms, 5×5×5 k-mesh, 1 k-point for the optics, 19 empty bands): 7 s on 4 vCPUs (Intel Xeon).", "Together these used 3.9 vCPU-minutes."]}}